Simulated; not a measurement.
{"formula": "YbNi3", "space_group": "R-3m", "property": "surface energy and work function", "of": {"face": "(0 1 -1 2)", "termination": "3 Ni, with Yb at 0.22 Å beneath it as cut"}, "method": {"name": "r²SCAN on a slab", "program": "dft"}, "notes": ["The cut breaks 33.7 Yb–Ni (2.83 to 3.13 Å), 24.1 Ni–Ni (2.40 to 2.83 Å) and 4.8 Yb–Yb (3.10 Å) bonds per nm², for the two new faces together.", "The slab is bare and stoichiometric. A learned potential (PET-OMat) chose its cut and starting positions, from which r²SCAN relaxed it.", "The values leave out spin–orbit coupling.", "The remaining notes are on the crystal's structure and ground state.", "r²SCAN binds trivalent Yb too weakly, by about 0.6 eV for each Yb atom beyond its usual error, and divalent YbCl₂ by 0.4, in our tests against measurement. It also puts Yb's filled 4f levels too high, which narrows the gap of a compound of divalent Yb or closes it.", "r²SCAN can give a metal moments that are too large, or that the real one lacks, and can choose the wrong order."], "caution": "Some of these results are doubtful; see the notes after them.", "values": {"surface_energy_J_per_m2": null, "work_function_eV": null}, "structure": {"cell": {"a": 4.902, "c": 23.964}, "sites": [["Yb", "3a", 0, 0, 0], ["Yb", "6c", 0, 0, 0.1402], ["Ni", "3b", 0, 0, 0.5], ["Ni", "6c", 0, 0, 0.3329], ["Ni", "18h", 0.1667, 0.8333, 0.4145]], "relaxed_in": "r²SCAN", "starting_structure": "a calculated one from the Materials Project", "slab": {"atoms": 36, "thickness_A": 12.0, "surface_cell": {"a": 4.9, "b": 8.47, "gamma": 90.0}}}, "ground_state": {"method": "r²SCAN", "program": "dft", "energy_above_hull_meV_per_atom": 0, "magnetic_order": "ferromagnetic", "kind_of_order_is_decided_in_this_method": false}, "notes_on_the_results": {"notes": ["Those differ slightly, which adds to the error of any difference between the runs, and can by itself fail a check.", "The slab, or the cell that it's set against, may not have kept the crystal's state of spins and orbitals. So its figures are unreliable, and none is given as a value.", "The remaining notes are on the crystal's structure and ground state.", "The magnetic order is undecided, since the lowest states are too close to rank with confidence.", "Spin–orbit coupling takes the ground state's density of states at the Fermi level from 1.64 to 2.25 per eV per atom. So large a change may come from a sharp peak, and is then unreliable."], "on_the_method": {"known_error": "None applies, since it gives no value."}}, "run_times": {"this_property": ["The learned potential PET-OMat, first guess at the structure, which DFT may not use (12 atoms): 7 s on 4 vCPUs (Intel Xeon).", "The learned potential PET-OMat, screening and relaxations of candidate slabs, 3 runs (at most 96 atoms): from 54 s (1 face) to 3.2 min (13 faces) on 16 vCPUs, summing to 5.2 min.", "r²SCAN relaxation in a fixed cell, with its SCF unconverged (36 atoms, 40 k-points, spin-polarised, cell with vacuum): 23 min on 16 vCPUs (AMD EPYC).", "r²SCAN relaxation in a fixed cell (36 atoms, 40 k-points, spin-polarised, cell with vacuum, 6 steps): 3.2 h on 32 vCPUs (Intel Xeon).", "r²SCAN relaxation in a fixed cell (24 atoms, 64 k-points, spin-polarised, cell with vacuum, 5 steps): 34 min on 16 vCPUs (AMD EPYC).", "r²SCAN single point, with its SCF unconverged, 2 runs (spin-polarised, cell with vacuum): 25 min (24 atoms, 144 k-points) and 47 min (36 atoms, 84 k-points) on 16 vCPUs (Intel Xeon).", "r²SCAN single point, with its SCF unconverged, 2 runs (48 atoms, 84 k-points, spin-polarised, cell with vacuum): 59 min to 2.3 h each on 32 vCPUs (Intel Xeon).", "r²SCAN single point, 2 runs (spin-polarised, cell with vacuum): 42 min (24 atoms, 144 k-points) and 3.4 h (36 atoms, 84 k-points) on 32 vCPUs (Intel Xeon).", "r²SCAN single point, 6 runs (spin-polarised): from 99 s (12 atoms, 1,296 k-points) to 23 min (36 atoms, 84 k-points, cell with vacuum) on 16 vCPUs, summing to 65 min.", "r²SCAN relaxation in a fixed cell, 3 runs (spin-polarised, cell with vacuum): from 6.0 min (48 atoms, 40 k-points, 5 steps) to 26 min (72 atoms, 20 k-points, 4 steps) on 16 vCPUs, summing to 41 min.", "r²SCAN single point, out of memory (48 atoms, 84 k-points, spin-polarised, cell with vacuum): 5 s on 32 vCPUs (Intel Xeon).", "Together these used 406 vCPU-hours.", "These runs were for 5 cuts of its faces together."]}}